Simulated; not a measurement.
{"step": "CH3CCHC(CH2)O* → CH3CCHCCH2* + O*", "face": "θ-CuAl₂(101)", "about": "Part of a network of reactions for the thermal atomic layer deposition of CuAl2 on itself. The slab was cut from the crystal at rev-vdW-DF2's lattice (a = 6.044, c = 4.870 Å), and is 6.3 Å thick, with its lowest 42% of atoms held and Al and Cu outermost. In rev-vdW-DF2 its surface energy is 20% above that of the lowest face that was tried, (001), at chemical potentials midway between those of the film's equilibria with its two neighbouring solids. In rev-vdW-DF2's tests of this slab with Cl, CO and an adatom, a finer k-mesh than the energies' moved an energy of adsorption by up to 0.03 eV (2.5%), a wider cell (where the site was the same) by 0.01 eV (1.1%), and more held layers by 0.11 eV (10.4%), where the percentages are of those energies' mean size. By rev-vdW-DF2's static energies this ending would take up more Al even at the film's Al-poor limit, so a lone fragment here binds to a face that would probably be partly covered. The film is taken to be this form of the crystal, though it may grow in another, or be amorphous.", "method": "Plane-wave PAW DFT in our DFT code. rev-vdW-DF2 made the structures and vibrations, from starts that learned potentials proposed, and r²SCAN+rVV10, optB88-vdW and RPBE are single points on those structures. optB88-vdW is close kin to rev-vdW-DF2, so their agreement shows little, and RPBE has no dispersion, so it binds large fragments too weakly. A star marks what is adsorbed. Each fragment is alone in its cell on a clean face, where a film that grows is crowded and rough. Energies are electronic, with no zero-point energy unless they say so. The slab is Al48Cu24, with its lowest 30 atoms held, in a cell of 1.41 nm² by 22.5 Å, with a dipole correction. Its k-mesh is 2×2 shifted for structures and 3×3 shifted for energies, which are extrapolated from a Gaussian smearing of 0.2 eV. Each energy had a search for lower electronic states. rev-vdW-DF2's also tested for a magnet, and the other methods have spin only where it found one. Wavenumbers are with the slab held still, so by the reduced mass the stretch of a bond to one of its atoms is too low, by up to about half where that atom is much the lighter. Reactants and products are each at their lowest found, and apart, from runs that aren't among those timed here. Atoms count as bonded within 1.22 times the sum of their covalent radii plus 0.1 Å, and hollows of different stacking aren't told apart.", "search": "The learned potential PET-MAD began 18 scans and 40 guesses with the bonds half made, and refined the lowest, which it also tried at 24 other places. Another learned potential climbed from 32 copies of the lowest tops. DFT tried 2 of the lowest paths, and a lower one may exist. Moves between sites and conformers are taken to be faster than the step. One calculator jumped between all these structures, which is the likely cause of any warning on its trajectory's energy.", "known_errors": ["Against 15 barriers of small molecules on Ru, Rh, Ir and NiAl, derived from measurements (three are those of functionals that match molecular beams, one of them RPBE), the mean absolute error was 0.41 eV (46% of the mean size) in rev-vdW-DF2, 0.50 (55%) in r²SCAN+rVV10, 0.35 (39%) in optB88-vdW and 0.16 (18%) in RPBE. On average rev-vdW-DF2 put the 7 from the gas 0.56 eV (77%) too low, the 5 splittings on the surface 0.29 eV (31%) too low and the 3 recombinations 0.28 eV (22%) too high. In rev-vdW-DF2, 29 differences between them of over 0.2 eV (0.87 on average) were 58% off, and 86% had the right sign. So rev-vdW-DF2 missed our pass mark (0.2 eV and 25%, with differences under 50% off and 85% right in sign). RPBE met it. Trends between faces are barely tested. No measured case had a halogen, a precursor or a large ligand, or was on Mo or a silicide.", "A random 162 steps were searched again on PET-MAD alone, about three times as hard and from another seed. In rev-vdW-DF2 its top was over 0.1 eV lower (about 14% of a typical barrier) in 24, and that much higher in 11. Only 10 of the lower ones were converged saddles that lead to the products, and those were at most 0.5 eV lower.", "As a test of the program alone, VASP made r²SCAN+rVV10 single points on the same structures for 1099 steps of smaller fragments without spin. Its barriers differed from our DFT code's by a mean 0.004 eV (0.6% of their mean size), and by at most 0.03."], "outcome": "The top is a saddle that was converged on DFT's forces, with a negative curvature along its mode. DFT relaxations from its two sides gave the structures before and after it. Those could stop at 0.05 eV/Å, so either may be a shelf and no true minimum.", "top_above_the_reactants_eV": {"rev-vdW-DF2": 0.46, "r²SCAN+rVV10": 0.35, "optB88-vdW": 0.35, "RPBE": 0.75, "range": "0.40 eV, 84% of their mean size (0.11 eV without RPBE)"}, "reaction_energy_eV": {"rev-vdW-DF2": -0.91, "r²SCAN+rVV10": -1.12, "optB88-vdW": -1.04, "RPBE": -0.69, "range": "0.43 eV, 46% of their mean size (0.21 eV without RPBE)", "signs": "agree"}, "rates": {"about": "By transition-state theory, at kT/h over the highest in free energy of the top and the two sides, with no tunnelling, diffusion or count of equivalent paths. Where two fragments meet, a constant is per site, and is to be multiplied by both coverages. The adsorbate's atoms vibrate harmonically on a rigid slab, with imaginary modes and those under 50 cm⁻¹ raised to that, which understates the entropy of what is loosely bound.", "°C": [200, 300, 400], "forward": {"rev-vdW-DF2_zero_point_change_to_the_top_eV": -0.09, "rev-vdW-DF2_prefactor_over_the_top_at_300_°C_per_s": "8.0e+12", "log10_rate_constant_per_s": {"rev-vdW-DF2": [8.9, 9.6, 10.2], "r²SCAN+rVV10": [10.1, 10.6, 11.0], "optB88-vdW": [10.0, 10.6, 11.0], "RPBE": [5.8, 7.1, 8.0], "range": [4.3, 3.5, 3.0], "range_without_RPBE": [1.2, 1.0, 0.8]}}, "backward": {"rev-vdW-DF2_zero_point_change_to_the_top_eV": -0.03, "rev-vdW-DF2_prefactor_over_the_top_at_300_°C_per_s": "4.0e+12", "log10_rate_constant_per_s": {"rev-vdW-DF2": [-1.6, 0.9, 2.6], "r²SCAN+rVV10": [-2.7, 0.0, 1.9], "optB88-vdW": [-2.0, 0.6, 2.4], "RPBE": [-2.4, 0.3, 2.1], "range": [1.1, 0.9, 0.7], "range_without_RPBE": [1.1, 0.9, 0.7]}}}, "in_rev-vdW-DF2": {"apart": {"CH3CCHC(CH2)O*": "C to 1 Al; O to 2 Al; C to 1 Cu; C to 1 Al and 1 Cu", "CH3CCHCCH2*": "C to 1 Al; C to 1 Al and 1 Cu (×2); C to 1 Cu", "O*": "O to 3 Al"}, "along_the_path": {"before": {"eV_against_the_top_on_the_structures_mesh": -0.43, "parting_C4–O5_Å": 1.37, "bonded": "C to 1 Al; O to 2 Al; C to 1 Cu; C to 1 Al and 1 Cu"}, "top": {"eV_against_the_top_on_the_structures_mesh": 0.0, "parting_C4–O5_Å": 1.86, "bonded": "C to 1 Al (×2); O to 3 Al; C to 1 Cu; C to 1 Al and 1 Cu"}, "after": {"eV_against_the_top_on_the_structures_mesh": -1.14, "parting_C4–O5_Å": 2.97, "bonded": "C to 1 Al (×2); O to 4 Al; C to 1 Cu; C to 1 Al and 1 Cu"}}, "at_the_top": {"bonds_to_the_slab_Å": {"C1–Al(s)": [2.04], "C4–Al(s)": [2.2], "O5–Al(s)": [1.89, 1.94, 1.99], "C6–Cu(s)": [2.29], "C8–Al(s)": [1.97], "C8–Cu(s)": [2.23]}, "own_bonds_Å": {"C1–C4": 1.48, "C4–C6": 1.47, "C6–C8": 1.38, "C8–C9": 1.51}, "bader_charge_e": -3.15, "bader_charges_e": {"C1": -0.56, "C4": -0.35, "O5": -1.57, "C6": -0.12, "C8": -0.67, "C9": 0.03}, "work_function_eV": {"clean": 4.6, "with_it": 4.17}, "d_band_centre_of_the_bonded_atoms_when_clean_eV": -3.3, "largest_move_of_a_slab_atom_Å": 0.43, "wavenumbers_cm-1": "350i 119 155 169 193 212 249 296 345 390 410 456 481 532 589 625 816 880 954 974 1003 1059 1083 1139 1234 1357 1362 1417 1428 1452 2898 2909 2948 2956 2967 2976", "structure_Å": "C1 0.00 0.00 1.49; H2 -0.46 0.66 2.25; H3 0.25 -0.97 1.95; C4 1.22 0.55 0.86; O5 0.61 1.91 -0.26; C6 2.21 1.29 1.64; H7 2.58 0.68 2.48; C8 2.68 2.58 1.47; C9 3.66 3.16 2.46; H10 4.25 2.39 2.98; H11 3.11 3.74 3.22; H12 4.36 3.86 1.98; Al(s) -1.25 -0.44 -0.07; Al(s) 2.13 -0.93 -0.49; Al(s) 1.27 1.32 -1.93; Al(s) -1.02 2.95 -0.35; Al(s) 1.77 3.50 -0.02; Cu(s) 3.63 1.40 -0.16"}}, "run_times": ["a search for a fragment's poses with the learned potential PET-MAD (84 atoms): 969 s on 16 vCPUs (Intel Xeon).", "a search for a step's saddles with the learned potential PET-MAD (84 atoms): 1,942 s on 16 vCPUs (AMD EPYC).", "rev-vdW-DF2 search for a saddle and its ends in our DFT code, with the learned potential PET-MAD choosing the steps (84 atoms): 706 s on 16 vCPUs (AMD EPYC).", "rev-vdW-DF2 relaxation of a slab in our DFT code (72 atoms): 53 s on 16 vCPUs (Intel Xeon).", "rev-vdW-DF2 single point on a slab in our DFT code, with a search for lower electronic states, 3 runs (72 to 84 atoms): 18 to 601 s each on 16 vCPUs (AMD EPYC, Intel Xeon).", "r²SCAN+rVV10 single point on a slab in our DFT code, with a search for lower electronic states, 2 runs (72 to 84 atoms): 152 to 161 s each on 16 vCPUs (AMD EPYC, Intel Xeon).", "optB88-vdW single point on a slab in our DFT code, with a search for lower electronic states, 2 runs (72 to 84 atoms): 28 to 64 s each on 16 vCPUs (AMD EPYC).", "RPBE single point on a slab in our DFT code, with a search for lower electronic states, 2 runs (72 to 84 atoms): 21 to 63 s each on 16 vCPUs (AMD EPYC, Intel Xeon).", "searches for saddles and their ends with a learned potential, and not DFT (84 atoms): 32 s on one shared H100.", "rev-vdW-DF2 force constants of an adsorbate by finite differences in our DFT code, 2 runs (84 atoms): 1,430 to 1,506 s each on 16 vCPUs (Intel Xeon)."]}